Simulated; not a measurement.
{"formula": "Rb2TbScTe4", "space_group": "P2/m", "property": "point defect", "of": {"defect": "Fe on Sc's site"}, "method": {"name": "DD-RSH-CAM supercell at one k-point, with the atoms held where r²SCAN+rVV10 left them after a search in PBEsol, and corrected for its size", "program": "VASP 6.6.1, with our DFT code for the band gap and the permittivities, and pydefect 0.10.1 for the correction", "known_error": "Only four levels of V to Ni in semiconductors were checked, which were 0.5 eV from measured ones on average and up to 1.2."}, "notes": ["Charges from +3 to −3 were calculated, in a supercell of 48 atoms whose images lie 9.8 Å apart. There, at one mean-value k-point, away from Γ, VASP relaxed 37 defect structures with PBEsol, and then, with r²SCAN+rVV10, the best at each charge that the defect held. A relaxation stops, often at its first step in the second functional, once it is predicted to gain under 4 meV more in the first or 8 meV in the second, and that gain is counted. One that runs out of steps may have up to 50 meV left. The size correction (after Kumagai and Oba) uses a static permittivity of 7.8 to 15.7 by axis.", "Where Fe has a partly filled d or f shell, its levels are less sure, since its structures and spins come from semilocal functionals, and a hybrid too can misplace such a shell.", "Only the nearest neighbours are listed, so longer bonds may be left out.", "The remaining notes are on the crystal's structure and ground state.", "Tb is calculated as trivalent, with its 4f electrons held in the core, so their moment and levels are left out. Its PAW file is pslibrary's, regenerated with an added f projector that was set by agreement with VASP.", "The gap in r²SCAN+rVV10 is typically 20 to 30% too narrow, by our tests."], "caution": "Some of these results are doubtful; see the notes after them.", "structure": {"cell": {"a": 7.626, "b": 4.399, "c": 8.792, "beta": 106.77}, "sites": [["Rb", "1a", 0, 0, 0], ["Rb", "1e", 0.5, 0.5, 0], ["Tb", "1f", 0, 0.5, 0.5], ["Sc", "1g", 0.5, 0, 0.5], ["Te", "2m", 0.2438, 0, 0.6996], ["Te", "2n", 0.2789, 0.5, 0.3059]], "relaxed_in": "r²SCAN+rVV10", "starting_structure": "a calculated one from the Alexandria database"}, "values": {"host_band_gap_eV": 2.11, "stable_charges": [0, -1], "transition_levels": [{"charges": "0/-1", "above_valence_band_eV": 0.35, "below_conduction_band_eV": 1.76}]}, "ground_state": {"method": "r²SCAN+rVV10", "program": "our DFT code", "energy_above_hull_meV_per_atom": 8, "magnetic_order_without_4f_moments": "none"}, "notes_on_the_results": {"notes": ["VASP then ran DD-RSH-CAM on six of the defect's structures and on the perfect cell, with the atoms held. Those are the states that were stable in r²SCAN or might become so, with any other spin that lay lowest in PBEsol but that neither of the two could hold, and the hybrid hasn't tested any other charge. The valence-band top is the perfect cell's highest level, moved by r²SCAN's step from its k-point to the true top, and the gap of 2.1 eV is DD-RSH-CAM's by our DFT code. Spin–orbit coupling is left out, and may narrow that gap by up to a few tenths of an eV. The 4f electrons of Tb are held in the core, so any band edge, level or trapping that they would bring is left out. DD-RSH-CAM's share of exact exchange falls from 100% at short range to 16% at long range, which is the inverse of the crystal's electronic permittivity, and is half way between at 0.4 Å.", "As the Fermi level rises through the gap, the defect's charge goes from 0 to −1. (0/−1) lies 0.35 eV above the valence-band top and 1.76 eV below the conduction-band bottom. No positive state was found to be stable in the gap (though the crossing (+1/0) lies only 0.47 eV inside the valence band).", "Counting from the valence-band top, the study from r²SCAN+rVV10's energies, in HSE06's gap of 1.7 eV, has (0/−1) at 0.72 eV. That puts (0/−1) 1.00 eV below HSE06's conduction-band bottom.", "At a charge of −1, with four unpaired electrons and 98% of the atoms' spin on one Fe, it has 6 Te at 2.96 Å, where Sc had 6 Te at 2.99 Å. At a charge of 0, with five unpaired electrons and 88% of the atoms' spin on one Fe, it has 6 Te at 2.88 Å, where Sc had 6 Te at 2.99 Å.", "In DD-RSH-CAM some of the charge is in a band at a charge of +3, −2 and −3, so those are left out.", "At a charge of +1, DD-RSH-CAM leaves a force of 0.8 eV/Å, net of any in the perfect cell, on an atom of a localised state that misses being stable by 0.47 eV, so that state might gain up to some tenths of an eV by relaxing."]}, "run_times": {"this_property": ["Our DFT code, r²SCAN DFPT permittivity and Born charges with their ground state (8 atoms, 80 k-points, 384-point k-mesh for the field's response in a reduced basis, 672-point k-mesh for the sum of the electric susceptibility): 7.1 min on 16 vCPUs (Intel Xeon).", "Our DFT code, RPA@r²SCAN dielectric matrix at one q-point with its ground state (8 atoms, 2 k-points, 1,178 empty bands, 150 eV screening cutoff): 37 s on 16 vCPUs (Intel Xeon).", "Our DFT code, DD-RSH-CAM single point (8 atoms, 48 k-points): 1.9 min on 16 vCPUs (Intel Xeon).", "Our DFT code, DD-RSH-CAM's screened stand-in single point with band energies (8 atoms, 48 k-points, bands at 1 k-point): 2.4 min on 16 vCPUs (Intel Xeon).", "Our DFT code, r²SCAN single point, 2 runs (8 atoms): 7 s (36 k-points) and 17 s (140 k-points) on 4 vCPUs (Intel Xeon).", "Our DFT code, r²SCAN single point with band energies (8 atoms, 36 k-points, bands at 96 k-points): 14 s on 16 vCPUs (Intel Xeon).", "Our DFT code, r²SCAN single point with band energies, 2 runs (8 atoms): 12 s (36 k-points, bands at 21 k-points) and 13 s (72 k-points, bands at 4 k-points) on 4 vCPUs (Intel Xeon).", "Our DFT code, HSE06 single point with band energies (8 atoms, 48 k-points, bands at 1 k-point): 1.9 min on 16 vCPUs (Intel Xeon).", "Our DFT code, r²SCAN DFPT Γ-point phonons, permittivity and Born charges with their ground state (8 atoms, 80 k-points, 384-point k-mesh for the field's response in a reduced basis, 672-point k-mesh for the sum of the electric susceptibility): 9.0 min on 16 vCPUs (Intel Xeon).", "pydefect, finite-size charge corrections, 48 runs: 2 to 4 s each on 4 vCPUs, summing to 2.0 min.", "Its runs, timed or not, include those on the perfect crystal, and the semilocal search for the defect's structures."]}}